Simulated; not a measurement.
{"formula": "Ba8Fe8O21", "space_group": "P1", "property": "magnetic ground state among collinear orders", "method": {"name": "r²SCAN+U (U = 2.5 eV on Fe)", "program": "dft", "known_error": "On oxides and halides with a U in our tests, it told rightly whether a magnet has a net moment or is an antiferromagnet in 158 of 184, missed measured ordered moments by 0.3 μB on average, and gave an order to 10 of 11 that really have none. Its competing phases and elements may have used any of our builds. Put on one zero, their energies agreed within 0.13 meV per atom in nine of ten, but about one magnetic run in fifty ended in another state."}, "notes": ["The moments are spins alone, and a site's is that within a sphere whose radius is about 0.4 of its atom's shortest bond.", "A label such as Fe7 counts that element's sites, in the structure's order.", "In our tests on oxides, the gap in r²SCAN with a U missed measured ones by 0.5 eV on average, and was about as often too wide as too narrow."], "caution": "Some of these results are doubtful; see the notes after them.", "values": {"magnetic_order": "ferrimagnetic", "kind_of_order_is_decided_in_this_method": true, "net_moment_μB_per_formula_unit": 0.0, "site_moments_μB": {"Fe7": 3.75, "Fe8": 3.61, "Fe6": 3.66, "Fe1": 3.26, "Fe5": -3.56, "Fe2": -3.2, "Fe4": -3.84, "Fe3": -3.88, "O18": 0.04, "O7": -0.15, "O8": -0.14, "O19": -0.05, "O9": 0.07, "O2": -0.03, "O10": -0.1, "O6": 0.09, "O11": 0.1, "O15": 0.13, "O4": 0.1, "O13": 0.07, "O14": 0.05, "O3": 0.12, "O12": 0.04, "O17": 0.03, "O20": -0.06, "O16": -0.23}, "list_of_orders": [{"order": "the ground state's order (spins opposed in all of the Fe5–Fe8 pairs at 3.68 Å, all of the Fe3–Fe6 pairs at 3.83 Å, none of the Fe2–Fe5 pairs at 3.85 Å, all of the Fe1–Fe4 pairs at 3.86 Å and all of the Fe2–Fe7 pairs at 3.87 Å)", "energy_meV_per_magnetic_atom": -166}, {"order": "spins opposed in all of the Fe5–Fe8 pairs at 3.68 Å, all of the Fe3–Fe6 pairs at 3.83 Å, all of the Fe2–Fe5 pairs at 3.85 Å, all of the Fe1–Fe4 pairs at 3.86 Å and none of the Fe2–Fe7 pairs at 3.87 Å", "energy_meV_per_magnetic_atom": -165}, {"order": "spins opposed in all of the Fe5–Fe8 pairs at 3.68 Å, all of the Fe3–Fe6 pairs at 3.83 Å, all of the Fe2–Fe5 pairs at 3.85 Å, none of the Fe1–Fe4 pairs at 3.86 Å and all of the Fe2–Fe7 pairs at 3.87 Å", "energy_meV_per_magnetic_atom": -153}, {"order": "spins opposed in all of the Fe5–Fe8 pairs at 3.68 Å, all of the Fe3–Fe6 pairs at 3.83 Å, all of the Fe2–Fe5 pairs at 3.85 Å, all of the Fe1–Fe4 pairs at 3.86 Å and all of the Fe2–Fe7 pairs at 3.87 Å", "energy_meV_per_magnetic_atom": -151}, {"order": "parallel spins", "energy_meV_per_magnetic_atom": 0}]}, "structure": {"cell": {"a": 5.707, "b": 5.734, "c": 18.925, "alpha": 81.76, "beta": 88.41, "gamma": 60.37}, "sites": [["Ba", "1a", 0, 0, 0], ["Ba", "1a", 0.0742, 0.777, 0.3661], ["Ba", "1a", 0.2242, 0.5121, 0.7516], ["Ba", "1a", 0.3641, 0.2564, 0.1219], ["Ba", "1a", 0.4435, 0.0304, 0.4864], ["Ba", "1a", 0.63, 0.746, 0.8756], ["Ba", "1a", 0.7194, 0.5178, 0.2439], ["Ba", "1a", 0.8022, 0.2912, 0.6109], ["Fe", "1a", 0.0642, 0.8436, 0.1882], ["Fe", "1a", 0.1648, 0.6377, 0.549], ["Fe", "1a", 0.3067, 0.3841, 0.9384], ["Fe", "1a", 0.3889, 0.147, 0.3088], ["Fe", "1a", 0.3979, 0.961, 0.6748], ["Fe", "1a", 0.6567, 0.6759, 0.05], ["Fe", "1a", 0.7415, 0.4169, 0.4187], ["Fe", "1a", 0.9647, 0.1057, 0.8286], ["O", "1a", 0.0835, 0.2618, 0.3733], ["O", "1a", 0.111, 0.0719, 0.7375], ["O", "1a", 0.1229, 0.2659, 0.8727], ["O", "1a", 0.1228, 0.7501, 0.8768], ["O", "1a", 0.2079, 0.0157, 0.2357], ["O", "1a", 0.229, 0.4953, 0.2463], ["O", "1a", 0.3186, 0.294, 0.6184], ["O", "1a", 0.3205, 0.7585, 0.6186], ["O", "1a", 0.358, 0.7586, 0.1207], ["O", "1a", 0.4709, 0.5161, 0.4906], ["O", "1a", 0.5015, 0.0133, 0.9921], ["O", "1a", 0.5116, 0.4961, 0.9994], ["O", "1a", 0.5846, 0.7715, 0.3628], ["O", "1a", 0.5883, 0.258, 0.3673], ["O", "1a", 0.6116, 0.2719, 0.8558], ["O", "1a", 0.7168, 0.7755, 0.7246], ["O", "1a", 0.7468, 0.0211, 0.233], ["O", "1a", 0.8711, 0.7647, 0.1213], ["O", "1a", 0.9583, 0.5344, 0.5064], ["O", "1a", 0.9581, 0.9851, 0.5085], ["O", "1a", 0.9953, 0.4882, 0.0051]], "relaxed_in": "r²SCAN+U (U = 2.5 eV on Fe)", "starting_structure": "a calculated one from the Materials Project"}, "ground_state": {"method": "r²SCAN+U", "program": "dft", "energy_above_hull_meV_per_atom": 22}, "notes_on_the_results": {"notes": ["By their coarse meshes of k-points, the list's energies can be several meV off.", "The crystal's relaxation moved far from the starting structure.", "The crystal's relaxation began in space group P-1 with 37 atoms in the primitive cell, and didn't keep that symmetry.", "Spins are opposed in all of the Fe5–Fe8 pairs at 3.68 Å and in all of the Fe3–Fe6 pairs at 3.83 Å. The pairs that O bridges at over 140° are Fe–O–Fe at 3.68 to 4.22 Å (152 to 179°), 79% opposed.", "This is the lowest state found from 71 collinear starts. The list's distances and energies, per Fe, are from rougher runs with fewer k-points, on one structure close to the final one. With the two compared states relaxed and with the full k-points, this state lies 152 meV per Fe below parallel spins. The list leaves out further states, from −146 up. In the list, the states at −153 and −151 are metals.", "The electrons with a U may settle in several states, and this is the lowest that a search found in this cell."]}}